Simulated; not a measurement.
{"material": "amorphous SiO₂/largely crystalline HfO₂ with an oxide layer of Ca, at 3.6×10¹⁴ cations/cm²", "family": "thinner and thicker dipole layers between amorphous silica and largely crystalline hafnia", "design": {"dopant": "Ca", "codopant": null, "share": 50, "cations": 4}, "added_cations_1e14_per_cm2": {"Ca": 3.63}, "method": "Learned potentials made this structure. NEP89 quenched the two films, and PET-MAD relaxed them, and then, with every mass set to 25 u, melted the middle of the stack at 5000 K, held it at 3200 K for 4.5 ps, cooled it to 1400 K in 9 ps and then to 100 K, and relaxed it. r²SCAN at 500 eV (PAW, Γ point, dipole correction) then relaxed it for up to 12 steps, towards 0.12 eV/Å. Atoms tagged 0 stayed where the potentials put them, and those tagged 2 moved as one body. The undoped stacks' and crystalline oxides' values were calculated beforehand in the DFT code, with the same PAW files. A threshold shift is the vacuum step of a blank, which is the same stack with a layer of HfO₂, less this stack's. The blank's layer has as many cations as this one. What HSE06 adds to the blank is taken from a blank with eight. No cell was tested for whether bonds still join the silica to the hafnia.", "check_against_measurements": "At this dose the method failed its check. With La, Al and Y, mean shifts from the blank were 0.165 V off, where predicting no shift gives 0.166, though the three came out in the measured order. From the stack with no layer, which wasn't the check's zero, they were 0.05 V off. The measured values were interpolated or scaled from other doses, and the other elements and quantities are unchecked at this one. No measured shift was compared for Ca.", "limits": "There is no silicon channel, gate metal or fixed charge, and the layer was put at the interface by hand. The potentials have no explicit long-range electrostatics. PET-MAD's energies favour large dipoles more than r²SCAN's do, so it probably exaggerates differences between layers. The slab's free faces can set its gap. The melt's height is fixed by an assumed volume for each oxide, which the added thickness mostly repeats.", "note": "This is one small glass. Its step scatters from glass to glass by 0.6 to 1.2 V, depending on the layer, so only the mean of many is a prediction. A state's shares are as the DFT code divides it among the atoms, and another division would give other shares.", "zero_of_the_shifts": "The blank only adds HfO₂ to HfO₂, which should shift nothing, yet its vacuum step lies 0.21 ± 0.05 V from that of the stack with no layer, for an unknown cause. So the zero of these shifts is unsure by about that much, and those from the blank were mostly more negative than the measured ones.", "threshold_shift_of_all_cells_V": {"mean": -0.455, "standard_error": 0.08, "cells": 128, "mean_from_the_stack_with_no_layer": -0.241}, "r2SCAN": {"vacuum_step_hafnia_less_silica_eV": -1.044, "slab_gap_eV": 3.841, "highest_filled_state_shares": {"Si": 0.04, "O": 0.94, "Hf": 0.0, "Ca": 0.02}, "lowest_empty_state_shares": {"Si": 0.0, "O": 0.39, "Hf": 0.61, "Ca": 0.0}, "threshold_shift_V": -0.914, "largest_force_left_eV_per_angstrom": 0.064, "dopants": {"Ca": {"effective_coordination_number": 4.11, "oxygen_bond_angstrom": 2.296, "share_of_its_oxygens_on_Si": 0.73, "share_of_its_oxygens_on_Hf": 0.6}}, "Si_O_Si_bridges": 42, "oxygens_on_one_Si": 12, "O_O_bonds": 0}, "structure_from_the_learned_potentials": {"cell_angstrom": [10.5, 10.5, 28.0], "elements": "Si Si Si O Si O Si O O O O Si Si Si Si O O Si O Si Si O O Si O Si O O Si O O Si O Si O Si Si O Si Si Si O O O O O O O O Si O O O O Si O O O O O O O O O O O O O O O O O O Hf Hf O O O O O O O O O Hf O O O O O O O O Hf O O O Hf O Hf O O Hf O Hf Hf Hf O O O Hf O O Hf Hf O O Hf O O Hf Hf O O O Hf Hf O O Hf Hf O Hf O O O O Hf Hf O O Hf O O Ca Ca O Ca O O O Ca", "tags": "10111100011101110101110110100110100001000111000001010100100100000101011121111211211122212221211122121122112222222211222211212111121121211212122111111111", "positions_angstrom": [[3.765, 5.523, 11.167], [4.583, 10.281, 6.42], [6.351, 7.991, 11.319], [3.902, 2.329, 11.673], [8.884, 7.703, 15.468], [8.398, 3.924, 10.344], [7.96, 3.932, 8.805], [3.571, 0.845, 5.662], [2.392, 4.998, 7.924], [9.705, 10.386, 12.498], [6.072, 7.038, 9.997], [7.242, 6.009, 13.681], [2.43, 1.911, 6.179], [3.767, 8.124, 12.589], [5.152, 2.855, 10.728], [2.875, 0.673, 10.03], [4.439, 0.126, 8.023], [2.972, 3.301, 12.519], [9.932, 1.533, 7.678], [8.876, 4.976, 11.451], [8.989, 9.879, 11.097], [3.97, 6.477, 12.462], [4.771, 2.489, 9.2], [10.189, 10.296, 14.146], [2.469, 4.588, 11.653], [3.667, 1.329, 8.824], [3.26, 6.365, 9.912], [2.744, 3.464, 5.75], [8.448, 7.494, 6.976], [8.613, 6.637, 14.28], [7.568, 9.089, 11.169], [3.612, 7.319, 6.707], [1.89, 2.388, 13.294], [7.721, 10.218, 6.238], [0.664, 5.128, 6.058], [2.115, 6.365, 8.755], [6.062, 6.389, 8.445], [1.218, 9.756, 14.199], [2.249, 4.91, 6.299], [8.604, 1.15, 8.532], [9.87, 1.815, 6.074], [4.992, 4.526, 10.882], [10.104, 8.781, 10.554], [8.906, 6.463, 10.699], [9.361, 3.34, 5.737], [0.924, 1.578, 5.609], [7.606, 2.42, 8.347], [9.434, 7.773, 8.254], [8.337, 8.736, 5.936], [9.881, 7.376, 9.744], [4.711, 6.505, 7.585], [4.976, 8.773, 11.686], [7.852, 10.403, 7.851], [6.44, 2.366, 11.469], [9.651, 4.77, 6.48], [9.295, 4.494, 8.053], [0.75, 6.528, 9.607], [6.132, 10.405, 5.893], [3.072, 6.178, 5.65], [7.726, 4.814, 12.659], [4.128, 8.732, 6.12], [7.008, 7.414, 7.67], [8.808, 6.131, 6.146], [6.715, 4.896, 8.435], [2.352, 7.602, 7.716], [9.268, 9.092, 14.764], [8.712, 0.802, 5.495], [2.295, 8.352, 12.007], [2.51, 1.845, 7.806], [8.961, 0.643, 10.059], [6.63, 7.123, 12.684], [10.258, 4.708, 12.165], [8.658, 1.717, 22.432], [3.425, 6.95, 18.276], [8.722, 10.27, 18.388], [5.031, 1.734, 15.072], [4.576, 10.044, 16.56], [8.628, 3.468, 20.477], [9.683, 3.589, 16.683], [6.803, 3.098, 17.226], [0.973, 8.703, 22.505], [4.604, 8.508, 18.858], [7.331, 5.456, 18.013], [4.181, 3.556, 16.66], [4.782, 5.206, 20.962], [8.661, 8.71, 22.441], [8.625, 10.457, 20.485], [0.787, 5.556, 14.764], [5.902, 3.459, 20.665], [3.412, 1.71, 22.444], [8.631, 6.968, 20.476], [4.544, 1.914, 18.718], [0.658, 6.962, 20.676], [5.5, 1.466, 17.01], [2.118, 5.303, 17.924], [9.792, 5.26, 18.751], [3.413, 8.701, 22.432], [7.372, 6.959, 22.058], [9.336, 1.781, 18.67], [10.038, 5.214, 20.963], [1.516, 3.392, 15.956], [4.967, 6.892, 16.859], [7.366, 3.463, 22.058], [3.379, 6.939, 20.484], [8.629, 7.081, 18.38], [3.101, 3.432, 18.448], [10.038, 8.709, 20.975], [3.372, 10.462, 20.487], [3.373, 3.45, 20.478], [3.411, 5.197, 22.438], [10.038, 1.711, 20.97], [0.971, 1.712, 22.5], [0.968, 5.211, 22.496], [7.369, 10.461, 22.066], [2.783, 9.441, 15.621], [7.572, 7.865, 16.4], [0.65, 3.461, 20.679], [2.123, 10.457, 22.075], [6.222, 8.707, 22.489], [0.651, 10.458, 20.692], [8.475, 3.656, 18.315], [5.742, 4.997, 16.883], [6.217, 5.21, 22.487], [3.83, 8.606, 14.136], [8.658, 5.218, 22.429], [3.129, 2.547, 15.141], [5.907, 8.744, 17.35], [6.996, 0.175, 17.327], [2.273, 0.907, 16.023], [2.121, 6.953, 22.069], [0.553, 5.193, 16.645], [2.393, 8.051, 16.952], [4.781, 1.711, 20.968], [9.863, 8.616, 18.901], [6.219, 1.716, 22.491], [10.151, 10.416, 17.063], [7.327, 8.614, 18.783], [4.789, 8.705, 20.965], [0.4, 1.712, 16.872], [5.897, 10.46, 20.681], [1.553, 2.271, 18.387], [2.122, 3.457, 22.066], [5.904, 6.955, 20.667], [4.581, 5.14, 18.75], [1.155, 6.416, 12.766], [10.476, 3.447, 14.025], [10.034, 1.29, 14.761], [6.091, 3.068, 13.513], [9.84, 6.964, 16.597], [3.892, 3.856, 13.742], [6.398, 5.242, 14.851], [1.768, 10.47, 11.646]]}, "structure_after_r2SCAN": {"cell_angstrom": [10.5, 10.5, 28.0], "elements": "Si Si Si O Si O Si O O O O Si Si Si Si O O Si O Si Si O O Si O Si O O Si O O Si O Si O Si Si O Si Si Si O O O O O O O O Si O O O O Si O O O O O O O O O O O O O O O O O O Hf Hf O O O O O O O O O Hf O O O O O O O O Hf O O O Hf O Hf O O Hf O Hf Hf Hf O O O Hf O O Hf Hf O O Hf O O Hf Hf O O O Hf Hf O O Hf Hf O Hf O O O O Hf Hf O O Hf O O Ca Ca O Ca O O O Ca", "tags": "10111100011101110101110110100110100001000111000001010100100100000101011121111211211122212221211122121122112222222211222211212111121121211212122111111111", "positions_angstrom": [[3.753, 5.59, 11.138], [4.583, 10.281, 6.42], [6.294, 8.054, 11.254], [3.84, 2.394, 11.648], [8.804, 7.841, 15.35], [8.391, 3.924, 10.343], [7.96, 3.932, 8.805], [3.571, 0.845, 5.662], [2.392, 4.998, 7.924], [9.627, 10.472, 12.441], [6.05, 7.045, 9.98], [7.196, 6.105, 13.606], [2.43, 1.911, 6.179], [3.705, 8.227, 12.491], [5.114, 2.892, 10.724], [2.88, 0.684, 10.031], [4.439, 0.126, 8.023], [2.884, 3.395, 12.431], [9.932, 1.533, 7.678], [8.847, 5.022, 11.41], [8.942, 9.904, 11.066], [3.912, 6.572, 12.417], [4.771, 2.489, 9.2], [10.111, 10.435, 14.071], [2.421, 4.671, 11.535], [3.667, 1.329, 8.824], [3.284, 6.43, 9.871], [2.744, 3.464, 5.75], [8.448, 7.494, 6.976], [8.568, 6.751, 14.178], [7.514, 9.142, 11.1], [3.612, 7.319, 6.707], [1.776, 2.521, 13.211], [7.721, 10.218, 6.238], [0.664, 5.128, 6.058], [2.115, 6.365, 8.755], [6.062, 6.389, 8.445], [1.14, 9.901, 14.086], [2.249, 4.91, 6.299], [8.604, 1.15, 8.532], [9.87, 1.815, 6.074], [4.972, 4.57, 10.876], [10.063, 8.792, 10.562], [8.858, 6.49, 10.644], [9.361, 3.34, 5.737], [0.924, 1.578, 5.609], [7.606, 2.42, 8.347], [9.434, 7.773, 8.254], [8.337, 8.736, 5.936], [9.876, 7.39, 9.737], [4.711, 6.505, 7.585], [4.919, 8.845, 11.58], [7.852, 10.403, 7.851], [6.402, 2.417, 11.47], [9.651, 4.77, 6.48], [9.295, 4.494, 8.053], [0.751, 6.544, 9.617], [6.132, 10.405, 5.893], [3.072, 6.178, 5.65], [7.697, 4.892, 12.615], [4.128, 8.732, 6.12], [7.008, 7.414, 7.67], [8.808, 6.131, 6.146], [6.715, 4.896, 8.435], [2.352, 7.602, 7.716], [9.179, 9.235, 14.667], [8.712, 0.802, 5.495], [2.235, 8.429, 11.902], [2.51, 1.845, 7.806], [8.97, 0.668, 10.043], [6.563, 7.206, 12.625], [10.235, 4.79, 12.114], [8.544, 1.908, 22.279], [3.336, 7.125, 18.131], [8.613, 10.448, 18.241], [4.918, 1.888, 14.966], [4.474, 10.21, 16.428], [8.514, 3.658, 20.325], [9.576, 3.775, 16.515], [6.711, 3.257, 17.1], [0.86, 8.894, 22.353], [4.504, 8.687, 18.701], [7.239, 5.625, 17.884], [4.087, 3.72, 16.54], [4.669, 5.396, 20.809], [8.548, 8.9, 22.289], [8.512, 10.647, 20.333], [0.732, 5.723, 14.671], [5.789, 3.649, 20.513], [3.299, 1.9, 22.291], [8.517, 7.158, 20.324], [4.438, 2.091, 18.587], [0.544, 7.152, 20.524], [5.399, 1.626, 16.893], [2.03, 5.474, 17.822], [9.7, 5.439, 18.6], [3.3, 8.891, 22.279], [7.258, 7.149, 21.905], [9.243, 1.964, 18.507], [9.924, 5.404, 20.81], [1.431, 3.561, 15.88], [4.871, 7.052, 16.716], [7.253, 3.653, 21.905], [3.265, 7.129, 20.331], [8.531, 7.261, 18.241], [2.986, 3.602, 18.315], [9.924, 8.899, 20.822], [3.259, 10.653, 20.334], [3.26, 3.64, 20.325], [3.298, 5.387, 22.285], [9.925, 1.901, 20.817], [0.858, 1.902, 22.348], [0.855, 5.402, 22.343], [7.256, 10.651, 21.913], [2.7, 9.596, 15.51], [7.475, 8.003, 16.252], [0.537, 3.651, 20.527], [2.009, 10.647, 21.923], [6.109, 8.897, 22.337], [0.538, 10.649, 20.539], [8.381, 3.839, 18.159], [5.638, 5.153, 16.786], [6.104, 5.4, 22.334], [3.753, 8.763, 14.02], [8.545, 5.408, 22.276], [3.022, 2.699, 15.045], [5.808, 8.902, 17.198], [6.897, 0.343, 17.176], [2.169, 1.062, 15.916], [2.008, 7.143, 21.916], [0.474, 5.37, 16.544], [2.288, 8.192, 16.801], [4.668, 1.901, 20.815], [9.753, 8.8, 18.747], [6.106, 1.906, 22.338], [10.047, 10.579, 16.918], [7.222, 8.788, 18.627], [4.676, 8.895, 20.812], [0.308, 1.874, 16.781], [5.784, 10.65, 20.529], [1.455, 2.418, 18.295], [2.009, 3.647, 21.914], [5.79, 7.146, 20.514], [4.491, 5.318, 18.613], [1.129, 6.509, 12.666], [10.35, 3.59, 13.98], [9.943, 1.435, 14.656], [6.015, 3.197, 13.475], [9.764, 7.133, 16.48], [3.789, 3.994, 13.646], [6.334, 5.353, 14.762], [1.658, 10.534, 11.591]]}, "run_times": ["melt and quench of 2 cells with the learned potential PET-MAD, 64 runs (152 atoms): 1,801 to 5,402 s each on 4 vCPUs (AMD EPYC, Intel Xeon).", "r²SCAN relaxation, 128 runs (152 atoms): 85 to 883 s each on 16 vCPUs (AMD EPYC, Intel Xeon).", "HSE06 single point, 4 runs (152 atoms): 352 to 643 s each on 16 vCPUs (AMD EPYC, Intel Xeon)."]}